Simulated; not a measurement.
{"formula": "MnPd", "space_group": "P4/mmm", "property": "magnetic moments under pressure", "method": {"name": "r²SCAN, from cells of slightly less and more volume with the shape and atoms relaxed, at 0 K", "program": "dft", "known_error": "In our tests of r²SCAN on three strongly magnetic metals, the net moment's fall with pressure was within 12% of the measured one in two of them, but three times too small in YFe₂, and in 29 crystals whose d ln m/d ln V was 1 or more, another meta-GGA found no magnetic order in half, and typically differed by a factor of two in the rest."}, "notes": ["r²SCAN can give V, Cr or Mn moments that are too large, or that the real metal lacks, and may then make it far too soft. In one test, on ten metals in which a third or more of the atoms were of those elements and had at least 1 μB, three bulk moduli were 24 to 43% below the measured ones, and the rest within 18%.", "The remaining notes are on the crystal's structure and ground state.", "r²SCAN can give a metal moments that are too large, or that the real one lacks, and can choose the wrong order.", "r²SCAN's large moments on Mn made several metals' volumes over 5% too large in our tests."], "structure": {"cell": {"a": 2.847, "c": 3.626}, "sites": [["Mn", "1a", 0, 0, 0], ["Pd", "1d", 0.5, 0.5, 0.5]], "relaxed_in": "r²SCAN", "starting_structure": "a measured one from the Crystallography Open Database"}, "values": {"log_moment_slope_with_log_volume": 0.41, "hydrostatic_bulk_modulus_GPa": 141}, "ground_state": {"method": "r²SCAN", "program": "dft", "energy_above_hull_meV_per_atom": 0, "magnetic_order": "antiferromagnetic"}, "notes_on_the_results": {"notes": ["With 2% less and more volume (steps of 0.02 in ln V), and the shape and atoms relaxed, in the same magnetic order, the pressure changes by +2.96 and −2.68 GPa, which is a bulk modulus of 141 GPa. Each 1% of volume changes a by 0.40% and c by 0.20%.", "The integral of the spin density's size, which is 2.20 μB per atom, changes by −0.83% when squeezed and by +0.81% when stretched, so d ln m/d ln V is 0.41."]}, "run_times": {"this_property": ["r²SCAN relaxation in a fixed cell, 5 runs (4 atoms, 3,528 k-points, spin-polarised, 1 step): 10 to 23 s each on 16 vCPUs (AMD EPYC), summing to 64 s."]}}